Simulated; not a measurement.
{"series": "A free film of a compound in the phase monoclinic (P2₁/c) with (110) faces, 8 layers of cations thick, at its crystal's own lattice, with 3 × (NH3 taken up) on each face of the cell", "what_changes": "the compound", "about": "These values are gathered from the members' own records, and the series may have further members that aren't given here. A pair of members is compared in the methods that have both. The methods disagree on it if two put it in opposite orders, each by more than any stated margin, and it's otherwise too close to tell if one is within that margin. Signs are counted likewise. A percentage is null where the mean size is within the margin. Agreement between methods doesn't show that they're right.", "quantities": [{"quantity": "the mean surface energy of its two faces, against free NH3 at 0 K, in J/m²", "methods_and_checks": ["Single points, in VASP unless another code is named, on r²SCAN+rVV10 structures that the learned potential PET-MAD searched, at 0 K with static nuclei. One-shot HSE06 is HSE06's energy and levels on r²SCAN+rVV10's orbitals, without self-consistency. r²SCAN+rVV10's adsorption energies of water, with no vibrations, against 10 heats measured on oxides' powders: 39% off on average (our mark is 25%), and 10 are too large in size; the changes between them are 59% off (mark 50%), and 26 of 33 go the right way. This missed our marks. r²SCAN+rVV10's adsorption energies of water and ammonia, with no vibrations, against 6 from thermal desorption off single faces of TiO2 and MgO: 24% off on average (our mark is 25%), and 5 are too large in size; the changes between them are 40% off (mark 50%), and 6 of 6 go the right way. This met our marks. r²SCAN+rVV10's surface energies with water, against 7 measured on powders: 62% off on average (our mark is 25%), and 0 are too large in size; the changes between them are 92% off (mark 50%), and 13 of 17 go the right way. This missed our marks. A search with twice the effort, from another seed, found a lower form, by over 0.02 J/m², in 3 of 34 films with an ending or moved ions that keep their phase. The largest gain was 0.09 J/m², or 8% of their mean surface energy. The records give the forms so found, but a film with no such start may have missed as much."], "members": [{"member": "HfO2", "note": "Some of its molecules are on no cation, and its levels depend on how those are turned, so they aren't compared.", "r²SCAN+rVV10": 0.353, "r²SCAN": 0.317, "PBEsol": 0.211, "LDA": 0.012, "one-shot HSE06": 0.344}, {"member": "ZrO2", "note": "Some of its molecules are on no cation, and its levels depend on how those are turned, so they aren't compared.", "r²SCAN+rVV10": 0.338, "r²SCAN": 0.308, "PBEsol": 0.212, "LDA": 0.024, "one-shot HSE06": 0.341}, {"member": "Hf0.5Zr0.5O2", "note": "Some of its molecules are on no cation, and its levels depend on how those are turned, so they aren't compared.", "r²SCAN+rVV10": 0.344, "r²SCAN": 0.312, "PBEsol": 0.211, "LDA": 0.017, "one-shot HSE06": 0.342}], "agreement": {"margin": 0.02, "all methods": {"on_each_member's_sign": {"agree": 1, "disagree": 0, "too_close_to_tell": 2}, "on_each_pair's_order": {"agree": 0, "disagree": 0, "too_close_to_tell": 3}}, "r²SCAN against r²SCAN+rVV10": {"on_each_member's_sign": {"agree": 3, "disagree": 0}, "on_each_pair's_order": {"agree": 0, "disagree": 0, "too_close_to_tell": 3}, "mean_difference": -0.0327, "mean_absolute_difference_as_percent_of_the_mean_size": 9.5, "mean_absolute_difference_in_changes_between_members_as_percent_of_their_mean_size": null}, "PBEsol against r²SCAN+rVV10": {"on_each_member's_sign": {"agree": 3, "disagree": 0}, "on_each_pair's_order": {"agree": 0, "disagree": 0, "too_close_to_tell": 3}, "mean_difference": -0.134, "mean_absolute_difference_as_percent_of_the_mean_size": 38.7, "mean_absolute_difference_in_changes_between_members_as_percent_of_their_mean_size": null}, "LDA against r²SCAN+rVV10": {"on_each_member's_sign": {"agree": 1, "disagree": 0, "too_close_to_tell": 2}, "on_each_pair's_order": {"agree": 0, "disagree": 0, "too_close_to_tell": 3}, "mean_difference": -0.327, "mean_absolute_difference_as_percent_of_the_mean_size": 94.9, "mean_absolute_difference_in_changes_between_members_as_percent_of_their_mean_size": null}, "one-shot HSE06 against r²SCAN+rVV10": {"on_each_member's_sign": {"agree": 3, "disagree": 0}, "on_each_pair's_order": {"agree": 0, "disagree": 0, "too_close_to_tell": 3}, "mean_difference": -0.00267, "mean_absolute_difference_as_percent_of_the_mean_size": 1.4, "mean_absolute_difference_in_changes_between_members_as_percent_of_their_mean_size": null}}}, {"quantity": "the film's energy over the compound's usual crystal, against free NH3 at 0 K, in meV per cation", "methods_and_checks": ["Single points, in VASP unless another code is named, on r²SCAN+rVV10 structures that the learned potential PET-MAD searched, at 0 K with static nuclei. One-shot HSE06 is HSE06's energy and levels on r²SCAN+rVV10's orbitals, without self-consistency. r²SCAN+rVV10's adsorption energies of water, with no vibrations, against 10 heats measured on oxides' powders: 39% off on average (our mark is 25%), and 10 are too large in size; the changes between them are 59% off (mark 50%), and 26 of 33 go the right way. This missed our marks. r²SCAN+rVV10's adsorption energies of water and ammonia, with no vibrations, against 6 from thermal desorption off single faces of TiO2 and MgO: 24% off on average (our mark is 25%), and 5 are too large in size; the changes between them are 40% off (mark 50%), and 6 of 6 go the right way. This met our marks. r²SCAN+rVV10's surface energies with water, against 7 measured on powders: 62% off on average (our mark is 25%), and 0 are too large in size; the changes between them are 92% off (mark 50%), and 13 of 17 go the right way. This missed our marks. A search with twice the effort, from another seed, found a lower form, by over 0.02 J/m², in 3 of 34 films with an ending or moved ions that keep their phase. The largest gain was 0.09 J/m², or 8% of their mean surface energy. The records give the forms so found, but a film with no such start may have missed as much."], "members": [{"member": "HfO2", "note": "Some of its molecules are on no cation, and its levels depend on how those are turned, so they aren't compared.", "r²SCAN+rVV10": 104.4, "r²SCAN": 93.7, "PBEsol": 62.4, "LDA": 3.5, "one-shot HSE06": 101.7}, {"member": "ZrO2", "note": "Some of its molecules are on no cation, and its levels depend on how those are turned, so they aren't compared.", "r²SCAN+rVV10": 101.5, "r²SCAN": 92.8, "PBEsol": 63.9, "LDA": 7.3, "one-shot HSE06": 102.6}, {"member": "Hf0.5Zr0.5O2", "note": "Some of its molecules are on no cation, and its levels depend on how those are turned, so they aren't compared.", "r²SCAN+rVV10": 103.1, "r²SCAN": 93.3, "PBEsol": 63.1, "LDA": 5.4, "one-shot HSE06": 102.1}], "agreement": {"margin": 3.0, "all methods": {"on_each_member's_sign": {"agree": 3, "disagree": 0}, "on_each_pair's_order": {"agree": 0, "disagree": 0, "too_close_to_tell": 3}}, "r²SCAN against r²SCAN+rVV10": {"on_each_member's_sign": {"agree": 3, "disagree": 0}, "on_each_pair's_order": {"agree": 0, "disagree": 0, "too_close_to_tell": 3}, "mean_difference": -9.73, "mean_absolute_difference_as_percent_of_the_mean_size": 9.4, "mean_absolute_difference_in_changes_between_members_as_percent_of_their_mean_size": null}, "PBEsol against r²SCAN+rVV10": {"on_each_member's_sign": {"agree": 3, "disagree": 0}, "on_each_pair's_order": {"agree": 0, "disagree": 0, "too_close_to_tell": 3}, "mean_difference": -39.9, "mean_absolute_difference_as_percent_of_the_mean_size": 38.7, "mean_absolute_difference_in_changes_between_members_as_percent_of_their_mean_size": null}, "LDA against r²SCAN+rVV10": {"on_each_member's_sign": {"agree": 3, "disagree": 0}, "on_each_pair's_order": {"agree": 0, "disagree": 0, "too_close_to_tell": 3}, "mean_difference": -97.6, "mean_absolute_difference_as_percent_of_the_mean_size": 94.8, "mean_absolute_difference_in_changes_between_members_as_percent_of_their_mean_size": null}, "one-shot HSE06 against r²SCAN+rVV10": {"on_each_member's_sign": {"agree": 3, "disagree": 0}, "on_each_pair's_order": {"agree": 0, "disagree": 0, "too_close_to_tell": 3}, "mean_difference": -0.867, "mean_absolute_difference_as_percent_of_the_mean_size": 1.6, "mean_absolute_difference_in_changes_between_members_as_percent_of_their_mean_size": null}}}, {"quantity": "the energy of the change from the bare film, against free NH3 at 0 K, in eV for each (NH3 taken up)", "methods_and_checks": ["Single points, in VASP unless another code is named, on r²SCAN+rVV10 structures that the learned potential PET-MAD searched, at 0 K with static nuclei. One-shot HSE06 is HSE06's energy and levels on r²SCAN+rVV10's orbitals, without self-consistency. r²SCAN+rVV10's adsorption energies of water, with no vibrations, against 10 heats measured on oxides' powders: 39% off on average (our mark is 25%), and 10 are too large in size; the changes between them are 59% off (mark 50%), and 26 of 33 go the right way. This missed our marks. r²SCAN+rVV10's adsorption energies of water and ammonia, with no vibrations, against 6 from thermal desorption off single faces of TiO2 and MgO: 24% off on average (our mark is 25%), and 5 are too large in size; the changes between them are 40% off (mark 50%), and 6 of 6 go the right way. This met our marks. r²SCAN+rVV10's surface energies with water, against 7 measured on powders: 62% off on average (our mark is 25%), and 0 are too large in size; the changes between them are 92% off (mark 50%), and 13 of 17 go the right way. This missed our marks. A search with twice the effort, from another seed, found a lower form, by over 0.02 J/m², in 3 of 34 films with an ending or moved ions that keep their phase. The largest gain was 0.09 J/m², or 8% of their mean surface energy. The records give the forms so found, but a film with no such start may have missed as much."], "members": [{"member": "HfO2", "note": "Some of its molecules are on no cation, and its levels depend on how those are turned, so they aren't compared.", "r²SCAN+rVV10": -1.219, "r²SCAN": -1.06, "PBEsol": -1.039, "LDA": -1.345, "one-shot HSE06": -0.923}, {"member": "ZrO2", "note": "Some of its molecules are on no cation, and its levels depend on how those are turned, so they aren't compared.", "r²SCAN+rVV10": -1.102, "r²SCAN": -0.949, "PBEsol": -0.93, "LDA": -1.234, "one-shot HSE06": -0.827}, {"member": "Hf0.5Zr0.5O2", "note": "Some of its molecules are on no cation, and its levels depend on how those are turned, so they aren't compared.", "r²SCAN+rVV10": -1.16, "r²SCAN": -1.004, "PBEsol": -0.985, "LDA": -1.289, "one-shot HSE06": -0.875}], "agreement": {"margin": 0.03, "all methods": {"on_each_member's_sign": {"agree": 3, "disagree": 0}, "on_each_pair's_order": {"agree": 3, "disagree": 0}}, "r²SCAN against r²SCAN+rVV10": {"on_each_member's_sign": {"agree": 3, "disagree": 0}, "on_each_pair's_order": {"agree": 3, "disagree": 0}, "mean_difference": 0.156, "mean_absolute_difference_as_percent_of_the_mean_size": 13.4, "mean_absolute_difference_in_changes_between_members_as_percent_of_their_mean_size": 5.1}, "PBEsol against r²SCAN+rVV10": {"on_each_member's_sign": {"agree": 3, "disagree": 0}, "on_each_pair's_order": {"agree": 3, "disagree": 0}, "mean_difference": 0.176, "mean_absolute_difference_as_percent_of_the_mean_size": 15.1, "mean_absolute_difference_in_changes_between_members_as_percent_of_their_mean_size": 6.8}, "LDA against r²SCAN+rVV10": {"on_each_member's_sign": {"agree": 3, "disagree": 0}, "on_each_pair's_order": {"agree": 3, "disagree": 0}, "mean_difference": -0.129, "mean_absolute_difference_as_percent_of_the_mean_size": 11.1, "mean_absolute_difference_in_changes_between_members_as_percent_of_their_mean_size": 5.1}, "one-shot HSE06 against r²SCAN+rVV10": {"on_each_member's_sign": {"agree": 3, "disagree": 0}, "on_each_pair's_order": {"agree": 3, "disagree": 0}, "mean_difference": 0.285, "mean_absolute_difference_as_percent_of_the_mean_size": 24.6, "mean_absolute_difference_in_changes_between_members_as_percent_of_their_mean_size": 17.9}}}, {"quantity": "the mean surface stress, in N/m", "methods_and_checks": ["Single points, in VASP unless another code is named, on r²SCAN+rVV10 structures that the learned potential PET-MAD searched, at 0 K with static nuclei. One-shot HSE06 is HSE06's energy and levels on r²SCAN+rVV10's orbitals, without self-consistency. It hasn't been checked against measurements. A search with twice the effort, from another seed, found a lower form, by over 0.02 J/m², in 3 of 34 films with an ending or moved ions that keep their phase. The largest gain was 0.09 J/m², or 8% of their mean surface energy. The records give the forms so found, but a film with no such start may have missed as much."], "members": [{"member": "HfO2", "note": "Some of its molecules are on no cation, and its levels depend on how those are turned, so they aren't compared.", "r²SCAN+rVV10": -0.01}, {"member": "ZrO2", "note": "Some of its molecules are on no cation, and its levels depend on how those are turned, so they aren't compared.", "r²SCAN+rVV10": 0.04}, {"member": "Hf0.5Zr0.5O2", "note": "Some of its molecules are on no cation, and its levels depend on how those are turned, so they aren't compared.", "r²SCAN+rVV10": -0.01}]}]}